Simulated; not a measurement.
{"formula": "Lu2Si2O7", "space_group": "P-1", "property": "refractive index and optical absorption", "method": {"name": "r²SCAN by independent particles, moved to HSE06's gap, without excitons, local fields, phonons or spin–orbit coupling", "program": "dft", "known_error": "In our tests on 54 crystals with direct gaps over 1.2 eV, it missed the refractive index measured below the gap by 3% on average, while Abbe numbers were about a quarter too high, and absorption near the edge was often only half the measured."}, "notes": ["r²SCAN puts lutetium's filled 4f level too high, so it may form the valence top here or mix into it, where a real crystal's doesn't.", "The onsets share the error of HSE06's gap. In our tests on 19 crystals other than halides to which it gave over 6 eV, HSE06 missed the measured gap, mostly an edge of absorption, by 0.65 eV on average, and was usually too narrow.", "The remaining notes are on the crystal's structure and ground state.", "The gap in r²SCAN is typically 20 to 30% too narrow, by our tests."], "caution": "The crystal's structure or ground state is in some doubt; see the notes after the results.", "structure": {"cell": {"a": 6.533, "b": 6.555, "c": 11.895, "alpha": 94.22, "beta": 91.8, "gamma": 92.47}, "sites": [["Lu", "2i", 0.0457, 0.3269, 0.114], ["Lu", "2i", 0.1178, 0.0887, 0.3554], ["Lu", "2i", 0.3239, 0.8252, 0.111], ["Lu", "2i", 0.3678, 0.2128, 0.6355], ["Si", "2i", 0.1426, 0.6232, 0.3762], ["Si", "2i", 0.1572, 0.1484, 0.8863], ["Si", "2i", 0.3781, 0.722, 0.5936], ["Si", "2i", 0.4882, 0.6654, 0.8256], ["O", "2i", 0.0013, 0.3345, 0.9178], ["O", "2i", 0.0035, 0.9826, 0.8141], ["O", "2i", 0.0396, 0.2281, 0.5844], ["O", "2i", 0.0731, 0.4104, 0.3068], ["O", "2i", 0.2262, 0.9016, 0.6226], ["O", "2i", 0.228, 0.0816, 0.0083], ["O", "2i", 0.2797, 0.5702, 0.4881], ["O", "2i", 0.2907, 0.782, 0.3105], ["O", "2i", 0.3, 0.7047, 0.9075], ["O", "2i", 0.3496, 0.4859, 0.1238], ["O", "2i", 0.3535, 0.2114, 0.8168], ["O", "2i", 0.3881, 0.1329, 0.2145], ["O", "2i", 0.4013, 0.5615, 0.6941], ["O", "2i", 0.411, 0.1756, 0.4499]], "relaxed_in": "r²SCAN", "starting_structure": "a calculated one from the Open Quantum Materials Database"}, "values": {"refractive_index_at_long_wavelengths": 1.79, "electronic_permittivity": 3.22, "refractive_index_at_589_nm": 1.81, "refractive_index_at_589_nm_by_polarisation": {"at 38° from c": 1.8, "at 17° from b": 1.81, "at 40° from a": 1.83}, "birefringence_at_long_wavelengths": 0.028, "birefringence_at_589_nm": 0.029, "abbe_number": 67, "onset_of_direct_absorption_at_1_per_μm_eV": 7.01, "onset_above_band_gap_eV": 0.64, "onset_of_direct_absorption_at_10_per_μm_eV": 7.77, "direct_absorption_at_589_nm_per_μm": 0, "efficiency_of_an_ideal_solar_cell_0.5_μm_thick_by_direct_absorption_percent": 0.0}, "measured": ["Measured on Lu2Si2O7 (C2/m): refractive index 1.74 (Ce-doped)."], "ground_state": {"method": "r²SCAN", "program": "dft", "energy_above_hull_meV_per_atom": 31, "magnetic_order": "none"}, "notes_on_the_results": {"notes": ["Every transition is moved up by 1.15 eV, which makes the least direct gap 6.51 eV, as in HSE06. The band gap in HSE06 is 6.36 eV, and without phonons nothing is absorbed between the two.", "The transition across r²SCAN's least direct gap, at Γ, is forbidden or nearly so: its Kane energy 2|p|²/m is under 0.01 eV. The first transition at that point whose mean Kane energy is 1 eV or more lies 0.75 eV higher.", "Direct absorption that is under 1 per μm, but can still matter in a thick piece, begins at the least direct gap of 6.51 eV.", "Some polarisation reaches 1 per μm at 6.87 eV, and at 7.14 eV all of them do, a spread of 0.27 eV. The first polarisation lies at 47° from a and the last at 26° from c, 72° apart.", "Up to 14 eV, the mean ε₂, smoothed by 0.1 eV, has a peak of 4.3 at 12.0 eV.", "The remaining notes are on the crystal's structure and ground state.", "The crystal lies 31 meV per atom above another structure of this formula, a measured one (COD 8100597) in space group C2/m."]}, "run_times": {"this_property": ["HSE06 single point with band energies (44 atoms, 12 k-points, bands at 6 k-points): 54 s on 16 vCPUs (AMD EPYC).", "r²SCAN single point with independent-particle optics (44 atoms, 36 k-points, 18-point k-mesh for the optics, 356 bands, k·p interpolation between the k-points): 78 s on 16 vCPUs (AMD EPYC).", "r²SCAN single point with independent-particle optics (44 atoms, 36 k-points, 1 k-point for the optics, 116 empty bands): 42 s on 16 vCPUs (AMD EPYC).", "Together these used 46 vCPU-minutes."]}}